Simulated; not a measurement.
{"formula": "YZrAu", "space_group": "P2_1/m", "property": "Bader charges", "method": {"name": "r²SCAN, with Bader's analysis of the density", "program": "our DFT code", "known_error": "In our tests on over 100 crystals, our DFT code's and VASP's mean charges of an element differed by 0.01 e in the median, and by about 0.3 e at most, in perchlorates, where our DFT code's match a calculation with all the electrons."}, "notes": ["A Bader charge is not an oxidation state: in a salt it's usually smaller, and in an alloy it also counts how the atoms share the space.", "Our own script averages the atoms' charges, and gives any maximum of the density on a bond between two like atoms of a non-metal or metalloid to those atoms.", "Electrons between the atoms, as in an electride, count as an atom's unless the density has a maximum there.", "The values leave out spin–orbit coupling."], "caution": "The crystal's structure or ground state is in some doubt; see the notes after the results.", "structure": {"cell": {"a": 3.722, "b": 4.71, "c": 8.222, "beta": 93.75}, "sites": [["Y", "2e", 0.2191, 0.25, 0.1497], ["Zr", "2e", 0.7554, 0.25, 0.5281], ["Au", "2e", 0.278, 0.25, 0.7832]], "relaxed_in": "r²SCAN", "starting_structure": "a calculated one from the Alexandria database"}, "values": {"mean_charges_e": {"Y": 1.67, "Zr": 0.56, "Au": -2.23}, "mean_basin_volumes_Å3": {"Y": 16.8, "Zr": 21.0, "Au": 34.1}}, "ground_state": {"method": "r²SCAN", "program": "our DFT code", "energy_above_hull_meV_per_atom": 81, "magnetic_order": "ferromagnetic", "kind_of_order_is_decided_in_this_method": false}, "notes_on_the_results": {"notes": ["The remaining notes are on the crystal's structure and ground state.", "The magnetic order is undecided, since the lowest states are too close to rank with confidence. DFT often gives a metal weak moments that the real one lacks, so this one's may not be real."]}, "run_times": {"this_property": ["Our DFT code, r²SCAN single point with Bader charges (6 atoms, 640 k-points, spin-polarised): 61 s on 16 vCPUs (Intel Xeon)."]}}